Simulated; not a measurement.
{"film": "amorphous InGaZnO₄ (cooled at 270 K/ps)", "defect": "an added O₂ molecule", "series": "O₂ molecules in amorphous InGaZnO₄ (cooled at 270 K/ps), from site to site", "method": "Plane-wave PAW DFT in our DFT code, at the one k-point (¼, ¼, ¼) and at the film's own fixed lattice. r²SCAN found the structures, with the middle of a smooth cutoff at 330 eV in the searches and then at 540 eV. HSE06, DD-PBE0 and HISS are single points at those structures, at 510 eV. DD-PBE0 has 1/ε∞ = 0.279 of exact exchange, by the film's calculated ε∞, and HISS is a double range-separated hybrid. An even number of electrons was relaxed without spin, and then tested for a lower magnetic state in r²SCAN, but not in the hybrids. \"HSE06, relaxed\" is no single point, but has each structure converged again in HSE06. At each charge DFT relaxed starting structures about the site. Where a first round of those gave a form of the wanted sort, with an even number of electrons, a learned potential proposed more. The lowest form of that sort was taken, which needn't be the lowest in the cell. Where hops were searched, it then settled, step by step, into any lower minimum that it reaches with its charge kept, either over less than 0.2 eV or, if that minimum is no hop away, by a way no higher than its lowest hop. The film wasn't annealed about it. The two added O stay bonded: as a molecule at 0, a superoxide at −1 and a peroxide at −2. Unlike other even forms, the molecule was relaxed with spin, as a triplet, and has to keep at least 1.4 of its spin of 2 on its own atoms. Two separate added O may lie lower, and so may the charge −4, as two oxide ions. The first starts lay within about 3.5 Å of the chosen O, and were followed wherever they relaxed to. No dispersion correction was added, which would lower a molecule's energy in the film. Its turning and rattling are treated as harmonic vibrations, which is crude in a wide void. A hop moves the defect by over 1.5 Å, or changes which anions are bonded to each other. It keeps its charge all the way, and in r²SCAN has a barrier back of at least 0.15 eV. Ways on which the charge leaves for a band weren't aimed at, and don't count. A hop may only cross the void that it's in, and leaving that can take several times as much, so the lowest doesn't show how mobile it is. It starts beside its cell's widest void, so the barriers to leaving that are probably higher than those between narrower places. Only the triplet's moves to other voids were aimed at, and at most sites only to those in which the molecule has at least 1.6 of its spin. That shuts out narrow voids, and any where it shares its spin with the film's O. A way counts if it keeps 1.4 at every minimum, though it may have less at a saddle. Splitting, or bonding to the film's O as a singlet, may be easier. A hop's barrier is r²SCAN's highest saddle over the start, with no zero-point energy or correction for images. Where it has several, those within 0.1 eV of that one were tested too, and some lower ones, as where its prefactor is large. Its rate adds the waiting time over any of them that lengthens the wait by a quarter or more in some method. An untested one may still be the slowest. A rate is along that one way, and counts no time in any minimum but the start. A hop's end may fall further. A single hop may be undone, so these aren't the activation energies of diffusion. Climbing-image nudged elastic bands (NEBs) ran towards the likeliest neighbouring minima. A saddle was sought at each hump, and any that converged was relaxed down both sides, until saddles, or NEBs with no hump, joined the two ends, or a few rounds had run. The lowest hops found are given, with each sort of end in turn. Rates are from harmonic transition-state theory with quantum modes and no thermal expansion, times Skodje and Truhlar's tunnelling factor for a parabolic barrier. A prefactor is one saddle's rate divided by exp(−barrier/kT), so it includes the zero-point energy, which the barrier leaves out. Every method's rate has r²SCAN's prefactor, in which any other mode within 15 cm⁻¹ of zero counts as 15. The modes are the whole cell's, at the lower cutoff. Structures and charges are r²SCAN's. A way that was still unjoined after a few rounds of NEBs was dropped, unless those put it under every joined hop, in which case more were run. In, Ga and Zn count as bonded to O, F or N within 2.65, 2.35 and 2.5 Å, and to Cl within 0.35 more. Two anions are bonded within 2.1 Å, or 2.3 with Cl. A metal's count of O leaves out an added O₂. Its bond to O is broken or made if it passes that length by 0.15 Å on both sides.", "film's_making": "The film is modelled by 8 cubic, periodic and stoichiometric cells of 168 atoms, with no surface and no hydrogen of their own. A learned potential cooled each from a melt, at 270 K/ps from 1,900 to 700 K, at no pressure. r²SCAN relaxed the cells to zero pressure, though a cube keeps a shear stress of about 1 GPa, and aged them: it put a vacancy (neutral, and +2) or a proton at each O, or a hydride beside each metal atom, relaxed, undid that and relaxed again, and kept any form that was over 0.04 eV lower with no O–O or metal–metal bond. A wider search can still find lower ones. A sputtered or ALD film isn't made so, and its structure may differ.", "known_errors": "At 14 sites of seven such defects in two compositions, r²SCAN's search was repeated with about twice the starts and paths. Two, of F and Cl in an O's place, found lower starts and hadn't ended. Of the others' 14 lowest barriers, eight stayed within 0.05 eV, and six fell, by 3 to 23%, so a lower hop is often missed. Converged again in cells four times as large, in r²SCAN at the lower cutoff, 13 barriers moved by 0.06 eV (root mean square; 4% of their mean), and one of them by about 20%. Another, which moves 26 atoms, didn't converge there. At the same structures, 94 r²SCAN barriers, none of them O₂'s, differed in VASP by 0.05 eV (root mean square; 4% of their mean), and the oxide ion's by 9%. Against the RPA at the same structures, 131 barriers of F, Cl, N₂ and the oxide ion differed by 8% in r²SCAN, 4% in HSE06, 5% in DD-PBE0 and 14% in HISS (root mean squares, over their mean of 1.3 eV). These defects' prefactors weren't tested, and nor was the harmonic approximation.", "lab_check": "We know of no measured barrier or rate that is surely this defect's, so these values are unchecked.", "cell": {"atoms": "In24 Ga24 Zn24 O96", "side_Å": 12.91, "film's_density_g/cm³": 5.75}, "site": "cell 5, site 120, an O that was chosen beside its cell's widest void", "charges": [{"charge": "0", "start": {"it_is": "a triplet O₂ molecule", "bonds": ["O–O at 1.213 Å"], "its_anions": [{"atom": "O", "its_metals_(and_how_many_O_each_has)": "none", "Bader_charge_e": 0.0, "spin": 0.98}, {"atom": "O", "its_metals_(and_how_many_O_each_has)": "In at 2.52 Å (5 O)", "Bader_charge_e": -0.14, "spin": 0.82}]}, "other_charges'_lowest_forms,_with_electrons_at_the_conduction_edge": {"−1": {"away_Å": 0.8, "over_this_start,_with_that_move_but_no_barrier_eV": {"r²SCAN": -0.44, "HSE06": -0.68, "DD-PBE0": -1.1, "HISS": -1.18, "HSE06, relaxed": -0.71}}, "−2": {"away_Å": 0.8, "over_this_start,_with_that_move_but_no_barrier_eV": {"r²SCAN": -0.41, "HSE06": -0.84, "DD-PBE0": -1.68, "HISS": -1.73, "HSE06, relaxed": -0.91}}}, "search": "12 relaxations at neighbouring places, 9 NEBs and 8 saddles, some of which may be the same", "hops": [{"hop": "O₂ moves to another place", "its_move_Å": 4.42, "saddles_on_the_way": 2, "film's_change": {"furthest_move": "O by 4.56 Å", "move_over_0.5_Å": "7 O, 3 Zn and 1 In", "bonds_broken": "3 In–O, 2 Ga–O and 3 Zn–O", "bonds_made": "2 In–O, 1 Ga–O and 3 Zn–O"}, "saddle": {"its_unstable_mode_moves_most": "O", "bonds": ["O–O at 1.248 Å"], "its_anions": [{"atom": "O", "its_metals_(and_how_many_O_each_has)": "In at 2.43 Å (5 O), Zn at 2.43 Å (4 O)", "Bader_charge_e": -0.19, "spin": 0.74}, {"atom": "O", "its_metals_(and_how_many_O_each_has)": "Zn at 2.36 Å (4 O), Zn at 2.39 Å (5 O)", "Bader_charge_e": -0.13, "spin": 0.82}], "moving_O's_metals": "In at 2.43 Å (5 O), Zn at 2.43 Å (4 O)", "atoms_within_3.5_Å_of_the_moving_O_xyz": "O 0.00 0.00 0.00; O -0.79 0.90 0.35; O -0.19 0.20 -2.28; In 1.45 1.44 -1.31; Zn 0.35 0.44 2.37; O -1.23 -0.79 2.01; Zn -2.52 -0.75 0.23; O 0.99 2.07 1.51; O 1.43 -1.10 2.14; Zn 2.31 -1.59 0.41; O 2.74 -0.11 -0.78; Ga -1.51 1.46 -2.07; O -0.33 2.73 -1.32; O -2.81 0.58 -1.09; O -1.81 -2.57 0.10; Zn -0.40 -2.97 -1.11; O 1.00 -3.10 0.29; In -0.21 -2.77 2.00", "imaginary_wavenumber_cm⁻¹": 76}, "end": {"it_is": "a triplet O₂ molecule", "bonds": ["O–O at 1.253 Å"], "its_anions": [{"atom": "O", "its_metals_(and_how_many_O_each_has)": "Zn at 2.34 Å (4 O), Zn at 2.38 Å (4 O), In at 2.64 Å (5 O)", "Bader_charge_e": -0.19, "spin": 0.74}, {"atom": "O", "its_metals_(and_how_many_O_each_has)": "Zn at 2.36 Å (4 O), In at 2.42 Å (5 O)", "Bader_charge_e": -0.24, "spin": 0.68}]}, "end_over_the_start_eV": {"r²SCAN": 1.2, "HSE06": 1.59, "DD-PBE0": 1.63, "HISS": 1.7}, "barrier_eV": {"r²SCAN": 3.12, "HSE06": 3.4, "DD-PBE0": 3.42, "HISS": 3.52, "HSE06, relaxed": 3.37}, "barrier's_range_across_methods": {"eV": 0.39, "percent_of_their_mean": 12}, "zero-point_change_eV": 0.05, "rates": {"100 °C": {"prefactor_THz": 0.1, "log10_of_the_rate_per_second": {"r²SCAN": -31.2, "HSE06": -34.9, "DD-PBE0": -35.1, "HISS": -36.5, "HSE06, relaxed": -34.5}, "range_in_decades": 5.3}, "250 °C": {"prefactor_THz": 0.12, "log10_of_the_rate_per_second": {"r²SCAN": -19.0, "HSE06": -21.7, "DD-PBE0": -21.8, "HISS": -22.8, "HSE06, relaxed": -21.4}, "range_in_decades": 3.8}, "400 °C": {"prefactor_THz": 0.12, "log10_of_the_rate_per_second": {"r²SCAN": -12.3, "HSE06": -14.4, "DD-PBE0": -14.5, "HISS": -15.2, "HSE06, relaxed": -14.1}, "range_in_decades": 2.9}}, "notes": ["At the end, relaxing in HSE06 led to another structure, with a move of 1.1 Å, so that has no value."]}], "notes": ["r²SCAN's search found a way at about 0.99 eV on which its charge or spin doesn't stay in place, and which isn't counted.", "In r²SCAN, HSE06, DD-PBE0, HISS and relaxed HSE06, another charge's lowest form lies under the top of every hop that was found, so it may sooner change its charge in a film that has free electrons. Doing so in place may take more."]}], "note_on_the_runs": "A run of rough relaxations has up to four, with the time of all and the steps of the longest.", "run_times": ["rough r²SCAN relaxations of a search, in our DFT code, 3 runs (170 atoms): 1,221 to 3,811 s each on 8 vCPUs (AMD EPYC, Intel Xeon).", "rough r²SCAN bands, with their saddles and descents, in our DFT code, 9 runs (170 atoms): 1,220 to 7,561 s each on 8 vCPUs (AMD EPYC, Intel Xeon).", "r²SCAN saddle search and single point, in our DFT code (170 atoms): 919 s on 16 vCPUs (Intel Xeon).", "single points in HSE06, DD-PBE0, HISS, with the search for lower states, in our DFT code, 2 runs (170 atoms): 301 to 306 s each on one H100.", "HSE06 saddle search and single point, in our DFT code (170 atoms): 112 s on one H100.", "r²SCAN relaxation and single point, in our DFT code (170 atoms): 759 s on 16 vCPUs (Intel Xeon).", "HSE06 relaxation and single point, in our DFT code (170 atoms): 142 s on one H100.", "the whole cell's rough r²SCAN force constants, by finite differences, in our DFT code, 2 runs (170 atoms): 353 to 359 s each on one H100."]}